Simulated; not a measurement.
{"formula": "Ag2MnFe2(PO4)3", "space_group": "C2/c", "property": "electric field gradients and quadrupole couplings", "method": {"name": "r²SCAN+U (U = 1.7 eV on Mn and 2.5 eV on Fe)", "program": "dft", "known_error": "In our tests on 74 crystals, none a known magnet or with a U, 83 quadrupole couplings lay typically 10% from the measured ones, but small ones can be far off, and in four salts with nearly degenerate d orbitals Fe's Mössbauer splittings were mostly 1.6 to 3 times too large."}, "notes": ["The gradients are for atoms at rest. Vzz is the tensor's principal value of largest size. A coupling is the size of eQVzz/h, for the isotope's tabulated quadrupole moment Q (Stone, IAEA, INDC(NDS)-0833, 2021). A site's number counts its element's sites in the structure's order.", "The gradients are those of the magnetic state, whose order, uneven filling of the orbitals or slight distortion can give a site a gradient or an asymmetry that the structure's symmetry forbids. Where it makes a site's atoms differ, the largest is given. An NQR line leaves out the hyperfine field of that order, which would split it.", "The remaining notes are on the crystal's structure and ground state.", "In our tests on oxides, the gap in r²SCAN with a U missed measured ones by 0.5 eV on average, and was about as often too wide as too narrow.", "r²SCAN+U can choose the wrong magnetic order, or give one to a crystal that really has none."], "caution": "Some of these results are doubtful; see the notes after them.", "values": {"sites": {"Ag1": {"Vzz_1e21_V_per_m2": 8.77, "asymmetry": 0.42}, "Ag2": {"Vzz_1e21_V_per_m2": -7.63, "asymmetry": 0.64}, "Mn": {"Vzz_1e21_V_per_m2": 2.86, "asymmetry": 0.88, "Vzz_axis": "at 82° to its shortest bond (to O)", "isotope": "55Mn", "quadrupole_coupling_size_MHz": 22.9, "highest_NQR_line_MHz": 6.16}, "Fe": {"Vzz_1e21_V_per_m2": 6.52, "asymmetry": 0.28}, "P1": {"Vzz_1e21_V_per_m2": -0.5, "asymmetry": 0.52}, "P2": {"Vzz_1e21_V_per_m2": -1.44, "asymmetry": 0.16}, "O1": {"Vzz_1e21_V_per_m2": 8.52, "asymmetry": 0.34, "isotope": "17O", "quadrupole_coupling_size_MHz": 5.27, "highest_NQR_line_MHz": 1.55}, "O2": {"Vzz_1e21_V_per_m2": 8.78, "asymmetry": 0.49, "isotope": "17O", "quadrupole_coupling_size_MHz": 5.43, "highest_NQR_line_MHz": 1.56}, "O3": {"Vzz_1e21_V_per_m2": 8.74, "asymmetry": 0.16, "isotope": "17O", "quadrupole_coupling_size_MHz": 5.41, "highest_NQR_line_MHz": 1.61}, "O4": {"Vzz_1e21_V_per_m2": 8.94, "asymmetry": 0.58, "isotope": "17O", "quadrupole_coupling_size_MHz": 5.54, "highest_NQR_line_MHz": 1.57}, "O5": {"Vzz_1e21_V_per_m2": 8.98, "asymmetry": 0.39, "isotope": "17O", "quadrupole_coupling_size_MHz": 5.56, "highest_NQR_line_MHz": 1.62}, "O6": {"Vzz_1e21_V_per_m2": 9.8, "asymmetry": 0.62, "isotope": "17O", "quadrupole_coupling_size_MHz": 6.07, "highest_NQR_line_MHz": 1.71}}}, "structure": {"cell": {"a": 12.056, "b": 12.627, "c": 6.536, "beta": 114.04}, "sites": [["Ag", "4a", 0, 0, 0], ["Ag", "4e", 0, 0.4923, 0.25], ["Mn", "4e", 0, 0.7668, 0.25], ["Fe", "8f", 0.2211, 0.3369, 0.6242], ["P", "4e", 0, 0.2141, 0.25], ["P", "8f", 0.2363, 0.3916, 0.1184], ["O", "8f", 0.0442, 0.2841, 0.4631], ["O", "8f", 0.102, 0.1412, 0.2504], ["O", "8f", 0.1289, 0.1026, 0.8334], ["O", "8f", 0.1643, 0.3361, 0.8903], ["O", "8f", 0.1784, 0.4978, 0.6061], ["O", "8f", 0.2222, 0.3259, 0.3071]], "relaxed_in": "r²SCAN+U (U = 1.7 eV on Mn and 2.5 eV on Fe)", "starting_structure": "a calculated one from the Materials Project"}, "ground_state": {"method": "r²SCAN+U", "program": "dft", "energy_above_hull_meV_per_atom": 4, "magnetic_order": "antiferromagnetic"}, "notes_on_the_results": {"notes": ["By Löwdin's projections, Mn's d orbitals hold 5.19 electrons, and dxy + dx²−y² − (dxz + dyz)/2 − dz² is +0.02, with z along the axis of Vzz. These counts move charge from anions to cations, so they compare only between sites with like neighbours, and to about 0.03 electron. A positive imbalance makes Vzz more positive, but uneven p orbitals, which aren't counted, often outweigh it.", "Where the asymmetry is near 1, Vzz's sign and axis say little."]}, "run_times": {"this_property": ["r²SCAN+U single point with electric field gradients (80 atoms, 48 k-points, spin-polarised): 8.4 min on 16 vCPUs (AMD EPYC).", "r²SCAN+U single point (80 atoms, 48 k-points, spin-polarised): 10 min on 16 vCPUs (AMD EPYC).", "Together these used 4.9 vCPU-hours."]}}